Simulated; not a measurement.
{"step": "Ti(HCl)CpNCl* → TiCpNCl* + HCl*", "abbreviations": {"Cp": "cyclopentadienyl, C5H5"}, "face": "TiN(100)", "about": "Part of a network of reactions for the thermal atomic layer deposition of TiN on itself. The slab was cut from the crystal at rev-vdW-DF2's lattice (a = 4.230 Å), and is 6.4 Å thick, with its lowest 50% of atoms held and N and Ti outermost. In rev-vdW-DF2 it had the lowest surface energy of 6 endings with the film's own formula, of 6 low-index faces that aren't polar, each in its smallest cell. In rev-vdW-DF2's tests of this slab with Cl, CO and an adatom, a finer k-mesh than the energies' moved an energy of adsorption by up to 0.03 eV (1.4%), a wider cell (where the site was the same) by 0.010 eV (0.5%), and more held layers by 0.12 eV (6.2%), where the percentages are of those energies' mean size. Its low work function can bring the program's warning of density in the vacuum, but 7.5 Å more vacuum moved the energies of NH₃, NH₂ and Br by under 0.001 eV (0.1% of their binding). Vibrations are taken on a rigid slab, so by the reduced mass the stretch of a bond to one of its N, other than H's, can be a quarter or more too low.", "method": "Plane-wave PAW DFT in our DFT code. rev-vdW-DF2 made the structures and vibrations, from starts that learned potentials proposed, and r²SCAN+rVV10, optB88-vdW and RPBE are single points on those structures. optB88-vdW is close kin to rev-vdW-DF2, so their agreement shows little, and RPBE has no dispersion, so it binds large fragments too weakly. A star marks what is adsorbed. Each fragment is alone in its cell on a clean face, where a film that grows is crowded and rough. Energies are electronic, with no zero-point energy unless they say so. The slab is Ti48N48, with its lowest 48 atoms held, in a cell of 1.07 nm² by 25 Å, with a dipole correction. Its k-mesh is 2×2 shifted for structures and 3×3 for energies, which are extrapolated from a Gaussian smearing of 0.2 eV. Each energy had a search for lower electronic states. rev-vdW-DF2's also tested for a magnet, and the other methods have spin only where it found one. Wavenumbers are with the slab held still, so by the reduced mass the stretch of a bond to one of its atoms is too low, by up to about half where that atom is much the lighter. Reactants and products are each at their lowest found, and apart, from runs that aren't among those timed here. Atoms count as bonded within 1.22 times the sum of their covalent radii plus 0.1 Å, and hollows of different stacking aren't told apart.", "search": "The learned potential PET-MAD began 18 scans and 40 guesses with the bonds half made, and refined the lowest, which it also tried at 24 other places. Another learned potential climbed from 32 copies of the lowest tops. DFT tried 3 of the lowest paths, and a lower one may exist. Moves between sites and conformers are taken to be faster than the step. One calculator jumped between all these structures, which is the likely cause of any warning on its trajectory's energy.", "known_errors": ["Against 15 barriers of small molecules on Ru, Rh, Ir and NiAl, derived from measurements (three are those of functionals that match molecular beams, one of them RPBE), the mean absolute error was 0.41 eV (46% of the mean size) in rev-vdW-DF2, 0.50 (55%) in r²SCAN+rVV10, 0.35 (39%) in optB88-vdW and 0.16 (18%) in RPBE. On average rev-vdW-DF2 put the 7 from the gas 0.56 eV (77%) too low, the 5 splittings on the surface 0.29 eV (31%) too low and the 3 recombinations 0.28 eV (22%) too high. In rev-vdW-DF2, 29 differences between them of over 0.2 eV (0.87 on average) were 58% off, and 86% had the right sign. So rev-vdW-DF2 missed our pass mark (0.2 eV and 25%, with differences under 50% off and 85% right in sign). RPBE met it. Trends between faces are barely tested. No measured case had a halogen, a precursor or a large ligand, or was on Mo or a silicide.", "In all 26 whole reactions that were checked against tabulated enthalpies (of metal halides, carbonyls and RuO₄), all four methods put the way from the gaseous precursor to the film too far uphill, by a mean 1.6 to 1.9 eV a molecule (47% to 57% of the mean size). Their spread doesn't show this error, and how it's shared among the steps is unknown.", "A random 162 steps were searched again on PET-MAD alone, about three times as hard and from another seed. In rev-vdW-DF2 its top was over 0.1 eV lower (about 14% of a typical barrier) in 24, and that much higher in 11. Only 10 of the lower ones were converged saddles that lead to the products, and those were at most 0.5 eV lower.", "As a test of the program alone, VASP made r²SCAN+rVV10 single points on the same structures for 1099 steps of smaller fragments without spin. Its barriers differed from our DFT code's by a mean 0.004 eV (0.6% of their mean size), and by at most 0.03."], "outcome": "In DFT a rough band between a minimum of the reactants and one of the products showed no saddle above both, so the top is the highest minimum on it.", "top_above_the_reactants_eV": {"r²SCAN+rVV10": 0.27, "RPBE": 0.16}, "rates": {"about": "By transition-state theory, at kT/h over the highest in free energy of the top and the two sides, with no tunnelling, diffusion or count of equivalent paths. Where two fragments meet, a constant is per site, and is to be multiplied by both coverages. The adsorbate's atoms vibrate harmonically on a rigid slab, with imaginary modes and those under 50 cm⁻¹ raised to that, which understates the entropy of what is loosely bound.", "°C": [200, 300, 400], "forward": {"rev-vdW-DF2_zero_point_change_to_the_top_eV": 0.0, "rev-vdW-DF2_prefactor_over_the_top_at_300_°C_per_s": "4.2e+13", "log10_rate_constant_per_s": {"rev-vdW-DF2": [11.3, 11.8, 12.2], "r²SCAN+rVV10": [10.6, 11.3, 11.7], "optB88-vdW": [11.2, 11.7, 12.1], "RPBE": [11.8, 12.2, 12.5], "range": [1.2, 0.9, 0.8], "range_without_RPBE": [0.7, 0.5, 0.5]}}}, "in_rev-vdW-DF2": {"apart": {"Ti(HCl)CpNCl*": "Ti to 1 Ti; Cl to 1 Ti; N to 1 Ti", "TiCpNCl*": "Ti to 1 N and 4 Ti; Cl to 1 Ti; N to 1 Ti"}, "along_the_path": {"before": {"eV_against_the_top_on_the_structures_mesh": 0.0, "parting_Ti1–Cl12_Å": 2.63, "bonded": "Ti to 1 Ti; Cl to 1 Ti; N to 1 Ti"}, "top": {"eV_against_the_top_on_the_structures_mesh": 0.0, "parting_Ti1–Cl12_Å": 2.63, "bonded": "Ti to 1 Ti; Cl to 1 Ti; N to 1 Ti"}, "after": {"eV_against_the_top_on_the_structures_mesh": -1.7, "parting_Ti1–Cl12_Å": 4.77, "bonded": "Ti to 1 N and 4 Ti; Cl to 1 Ti (×2); N to 1 Ti"}}, "at_the_top": {"bonds_to_the_slab_Å": {"Ti1–Ti(s)": [3.37], "Cl14–Ti(s)": [2.67], "N15–Ti(s)": [1.88]}, "own_bonds_Å": {"Ti1–C2": 2.37, "Ti1–C4": 2.48, "C2–C4": 1.42, "Ti1–C6": 2.47, "C4–C6": 1.41, "Ti1–C8": 2.37, "C6–C8": 1.43, "Ti1–C10": 2.34, "C2–C10": 1.42, "C8–C10": 1.42, "Ti1–Cl12": 2.63, "Cl12–H13": 1.31, "Ti1–Cl14": 2.38, "Ti1–N15": 1.73}, "bader_charge_e": -0.78, "bader_charges_e": {"Ti1": 1.71, "C2": -0.17, "C4": -0.11, "C6": -0.15, "C8": -0.17, "C10": -0.13, "Cl12": -0.3, "Cl14": -0.71, "N15": -1.23}, "work_function_eV": {"clean": 3.17, "with_it": 3.04}, "d_band_centre_of_the_bonded_atoms_when_clean_eV": 0.79, "moment_of_the_cell_μB": 0.39, "largest_move_of_a_slab_atom_Å": 0.4, "wavenumbers_cm-1": "25 30 41 49 54 74 88 101 114 131 162 170 200 254 262 307 359 399 442 598 601 759 766 770 790 832 833 860 871 999 1009 1049 1054 1121 1248 1352 1356 1420 1430 2597 3112 3128 3135 3148 3160", "structure_Å": "Ti1 0.00 0.00 3.45; C2 1.27 -1.14 5.10; H3 2.21 -1.59 4.81; C4 1.11 0.16 5.65; H5 1.91 0.88 5.82; C6 -0.26 0.38 5.88; H7 -0.71 1.28 6.29; C8 -0.97 -0.79 5.46; H9 -2.05 -0.95 5.51; C10 -0.02 -1.74 5.01; H11 -0.24 -2.72 4.60; Cl12 -1.92 1.75 3.06; H13 -2.04 2.30 4.24; Cl14 1.57 1.57 2.58; N15 -0.49 -1.01 2.13; Ti(s) -0.42 -0.99 0.25; Ti(s) 1.26 1.51 -0.07"}}, "notes": ["HCl* has no energy, as it relaxed to Cl* + H*."], "run_times": ["a search for a fragment's poses with the learned potential PET-MAD (111 atoms): 1,111 s on 16 vCPUs (AMD EPYC).", "a search for a step's saddles with the learned potential PET-MAD (111 atoms): 1,361 s on 16 vCPUs (Intel Xeon).", "rev-vdW-DF2 search for a saddle and its ends in our DFT code, with the learned potential PET-MAD choosing the steps, 2 runs (111 atoms): 1,959 to 21,834 s each on 16 vCPUs (Intel Xeon).", "rev-vdW-DF2 relaxation of a slab in our DFT code (96 atoms): 72 s on 16 vCPUs (Intel Xeon).", "rev-vdW-DF2 single point on a slab in our DFT code, with a search for lower electronic states, 2 runs (96 atoms): 53 to 339 s each on 16 vCPUs (AMD EPYC, Intel Xeon).", "r²SCAN+rVV10 single point on a slab in our DFT code, with a search for lower electronic states (96 atoms): 141 s on 16 vCPUs (AMD EPYC).", "optB88-vdW single point on a slab in our DFT code, with a search for lower electronic states (96 atoms): 53 s on 16 vCPUs (AMD EPYC).", "RPBE single point on a slab in our DFT code, with a search for lower electronic states (96 atoms): 125 s on 16 vCPUs (Intel Xeon).", "searches for saddles and their ends with a learned potential, and not DFT (111 atoms): 41 s on one shared H100.", "rev-vdW-DF2 single point on a slab in our DFT code, with a search for lower electronic states (111 atoms): 441 s on 32 vCPUs (AMD EPYC).", "r²SCAN+rVV10 single point on a slab in our DFT code, with a search for lower electronic states (111 atoms): 769 s on 32 vCPUs (Intel Xeon).", "optB88-vdW single point on a slab in our DFT code, with a search for lower electronic states (111 atoms): 376 s on 32 vCPUs (Intel Xeon).", "RPBE single point on a slab in our DFT code, with a search for lower electronic states (111 atoms): 423 s on 32 vCPUs (Intel Xeon).", "rev-vdW-DF2 force constants of an adsorbate by finite differences in our DFT code, 3 runs (111 atoms): 750 to 2,229 s each on 16 vCPUs (AMD EPYC, Intel Xeon)."]}